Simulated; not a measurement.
{"formula": "SrAlSiH", "space_group": "P3m1", "property": "elastic stiffness", "method": {"name": "r²SCAN, from the stresses under strains of about 1% with the atoms relaxed, at 0 K", "program": "dft", "known_error": "In our tests of r²SCAN on semiconductors and insulators without moments, the bulk modulus was typically 6% from the measured one (167 crystals), and the shear modulus 4%, mostly too high (57)."}, "notes": ["The constants are the independent ones, in Voigt's notation, with x along a and y in the plane of a and b.", "The first three moduli are a polycrystal's, as Hill's means of Reuss's and Voigt's bounds, and they give the sound speeds and the Debye temperature. The hydrostatic bulk modulus is a single crystal's, in the limit of zero pressure. The minimum conductivity is Cahill's estimate of what vibrations alone would carry in the same solid fully disordered, at high temperature, and isn't the crystal's.", "An elastically stable crystal can still have unstable vibrations."], "structure": {"cell": {"a": 4.217, "c": 4.973}, "sites": [["Sr", "1a", 0, 0, 0], ["Al", "1b", "1/3", "2/3", 0.459], ["Si", "1c", "2/3", "1/3", 0.5534], ["H", "1b", "1/3", "2/3", 0.1099]], "relaxed_in": "r²SCAN", "starting_structure": "a calculated one from the Materials Project"}, "values": {"bulk_modulus_GPa": 55.9, "shear_modulus_GPa": 44.4, "young_modulus_GPa": 105, "poisson_ratio": 0.19, "elastically_stable": true, "elastic_constants_GPa": {"C11": 150, "C12": 39.6, "C13": 22.3, "C33": 71.8, "C44": 42.6, "C14": -15.1}, "density_g_per_cm3": 3.12, "hydrostatic_bulk_modulus_GPa": 51.8, "bulk_modulus_bounds_GPa": [51.8, 60.1], "shear_modulus_bounds_GPa": [41.5, 47.3], "universal_anisotropy_index": 0.86, "bulk_over_shear_modulus": 1.26, "young_moduli_along_x_y_z_GPa": [128, 128, 66.6], "linear_compressibilities_along_x_y_z_per_TPa": [3.92, 3.92, 11.5], "longitudinal_sound_speed_km_per_s": 6.08, "transverse_sound_speed_km_per_s": 3.78, "mean_sound_speed_km_per_s": 4.16, "debye_temperature_K": 463, "minimum_lattice_thermal_conductivity_W_per_m_K": 1.1}, "ground_state": {"method": "r²SCAN", "program": "dft", "energy_above_hull_meV_per_atom": 0, "magnetic_order": "none"}, "notes_on_the_results": {"notes": ["The remaining notes are on the crystal's structure and ground state.", "At its size, the gap in r²SCAN is typically 20 to 40% too narrow, by our tests, and can be under half the real one."]}, "run_times": {"this_property": ["r²SCAN relaxation in a fixed cell for the elastic constants, 4 runs (4 atoms, 900 k-points, 4 steps): 10 to 14 s each on 16 vCPUs (AMD EPYC), summing to 48 s."]}}